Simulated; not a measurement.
{"step": "Al(N(CH3)2)(Cp)* → Al(Cp)* + N(CH3)2*", "abbreviations": {"Cp": "cyclopentadienyl, C5H5"}, "face": "RuAl(100)", "about": "Part of a network of reactions for the thermal atomic layer deposition of RuAl on itself. The slab was cut from the crystal at rev-vdW-DF2's lattice (a = 2.993 Å), and is 8.8 Å thick, with its lowest 57% of atoms held and Al outermost. In rev-vdW-DF2 it had the lowest surface energy of 8 endings of 5 low-index faces that aren't polar, each in its smallest cell, at chemical potentials midway between those of the film's equilibria with its two neighbouring solids. In rev-vdW-DF2's tests of this slab with Cl, CO and an adatom, a finer k-mesh than the energies' moved an energy of adsorption by up to 0.02 eV (0.9%), a wider cell (where the site was the same) by 0.02 eV (0.9%), and more held layers by 0.02 eV (1.2%), where the percentages are of those energies' mean size.", "method": "Plane-wave PAW DFT in our DFT code. rev-vdW-DF2 made the structures and vibrations, from starts that learned potentials proposed, and r²SCAN+rVV10, optB88-vdW and RPBE are single points on those structures. optB88-vdW is close kin to rev-vdW-DF2, so their agreement shows little, and RPBE has no dispersion, so it binds large fragments too weakly. A star marks what is adsorbed. Each fragment is alone in its cell on a clean face, where a film that grows is crowded and rough. Energies are electronic, with no zero-point energy unless they say so. The slab is Al48Ru36, with its lowest 48 atoms held, in a cell of 1.07 nm² by 27.5 Å, with a dipole correction. Its k-mesh is 2×2 shifted for structures and 3×3 for energies, which are extrapolated from a Gaussian smearing of 0.2 eV. Each energy had a search for lower electronic states. rev-vdW-DF2's also tested for a magnet, and the other methods have spin only where it found one. Wavenumbers are with the slab held still, so by the reduced mass the stretch of a bond to one of its atoms is too low, by up to about half where that atom is much the lighter. Reactants and products are each at their lowest found, and apart, from runs that aren't among those timed here. Atoms count as bonded within 1.22 times the sum of their covalent radii plus 0.1 Å, and hollows of different stacking aren't told apart.", "search": "The learned potential PET-MAD began 18 scans and 40 guesses with the bonds half made, and refined the lowest, which it also tried at 24 other places. Another learned potential climbed from 32 copies of the lowest tops. DFT tried 4 of the lowest paths, and a lower one may exist. Moves between sites and conformers are taken to be faster than the step. One calculator jumped between all these structures, which is the likely cause of any warning on its trajectory's energy.", "known_errors": ["Against 15 barriers of small molecules on Ru, Rh, Ir and NiAl, derived from measurements (three are those of functionals that match molecular beams, one of them RPBE), the mean absolute error was 0.41 eV (46% of the mean size) in rev-vdW-DF2, 0.50 (55%) in r²SCAN+rVV10, 0.35 (39%) in optB88-vdW and 0.16 (18%) in RPBE. On average rev-vdW-DF2 put the 7 from the gas 0.56 eV (77%) too low, the 5 splittings on the surface 0.29 eV (31%) too low and the 3 recombinations 0.28 eV (22%) too high. In rev-vdW-DF2, 29 differences between them of over 0.2 eV (0.87 on average) were 58% off, and 86% had the right sign. So rev-vdW-DF2 missed our pass mark (0.2 eV and 25%, with differences under 50% off and 85% right in sign). RPBE met it. Trends between faces are barely tested. No measured case had a halogen, a precursor or a large ligand, or was on Mo or a silicide.", "In all 26 whole reactions that were checked against tabulated enthalpies (of metal halides, carbonyls and RuO₄), all four methods put the way from the gaseous precursor to the film too far uphill, by a mean 1.6 to 1.9 eV a molecule (47% to 57% of the mean size). Their spread doesn't show this error, and how it's shared among the steps is unknown.", "A random 162 steps were searched again on PET-MAD alone, about three times as hard and from another seed. In rev-vdW-DF2 its top was over 0.1 eV lower (about 14% of a typical barrier) in 24, and that much higher in 11. Only 10 of the lower ones were converged saddles that lead to the products, and those were at most 0.5 eV lower.", "As a test of the program alone, VASP made r²SCAN+rVV10 single points on the same structures for 1099 steps of smaller fragments without spin. Its barriers differed from our DFT code's by a mean 0.004 eV (0.6% of their mean size), and by at most 0.03."], "outcome": "The top is a saddle that was converged on DFT's forces, with a negative curvature along its mode. DFT relaxations from its two sides gave the structures before and after it. Those could stop at 0.05 eV/Å, so either may be a shelf and no true minimum.", "top_above_the_reactants_eV": {"r²SCAN+rVV10": 1.35, "optB88-vdW": 1.01, "RPBE": 0.58}, "reaction_energy_eV": {"rev-vdW-DF2": 0.85, "r²SCAN+rVV10": 1.14, "optB88-vdW": 0.86, "RPBE": 0.37, "range": "0.77 eV, 96% of their mean size (0.29 eV without RPBE)", "signs": "agree"}, "rates": {"about": "By transition-state theory, at kT/h over the highest in free energy of the top and the two sides, with no tunnelling, diffusion or count of equivalent paths. Where two fragments meet, a constant is per site, and is to be multiplied by both coverages. The adsorbate's atoms vibrate harmonically on a rigid slab, with imaginary modes and those under 50 cm⁻¹ raised to that, which understates the entropy of what is loosely bound.", "°C": [200, 300, 400], "forward": {"rev-vdW-DF2_zero_point_change_to_the_top_eV": -0.08, "rev-vdW-DF2_prefactor_over_the_top_at_300_°C_per_s": "2.4e+14", "log10_rate_constant_per_s": {"rev-vdW-DF2": [4.1, 6.0, 7.3], "r²SCAN+rVV10": [0.7, 3.2, 4.9], "optB88-vdW": [4.4, 6.2, 7.5], "RPBE": [8.9, 9.9, 10.7], "range": [8.2, 6.7, 5.8], "range_without_RPBE": [3.7, 3.0, 2.6]}}, "backward": {"rev-vdW-DF2_zero_point_change_to_the_top_eV": -0.06, "rev-vdW-DF2_prefactor_over_the_top_at_300_°C_per_s": "1.6e+13", "log10_rate_constant_per_s": {"rev-vdW-DF2": [11.8, 12.1, 12.3], "r²SCAN+rVV10": [11.5, 11.8, 12.1], "optB88-vdW": [12.2, 12.4, 12.6], "RPBE": [11.5, 11.8, 12.0], "range": [0.7, 0.6, 0.6], "range_without_RPBE": [0.7, 0.6, 0.5]}}}, "in_rev-vdW-DF2": {"apart": {"Al(N(CH3)2)(Cp)*": "Al to 4 Al and 1 Ru; N to 1 Al", "Al(Cp)*": "Al to 1 Al", "N(CH3)2*": "N to 2 Al"}, "along_the_path": {"before": {"eV_against_the_top_on_the_structures_mesh": -0.78, "parting_Al1–N6_Å": 2.02, "bonded": "Al to 2 Al; N to 1 Al"}, "top": {"eV_against_the_top_on_the_structures_mesh": 0.0, "parting_Al1–N6_Å": 4.4, "bonded": "Al to 2 Al; N to 1 Al"}, "after": {"eV_against_the_top_on_the_structures_mesh": -0.2, "parting_Al1–N6_Å": 5.23, "bonded": "Al to 1 Al; N to 1 Al"}}, "at_the_top": {"bonds_to_the_slab_Å": {"Al1–Al(s)": [2.84, 2.9], "N6–Al(s)": [1.88]}, "own_bonds_Å": {"C2–N6": 1.44, "N6–C7": 1.44, "Al1–C11": 2.32, "Al1–C13": 2.31, "C11–C13": 1.42, "Al1–C15": 2.31, "C13–C15": 1.42, "Al1–C17": 2.33, "C15–C17": 1.42, "Al1–C19": 2.34, "C11–C19": 1.42, "C17–C19": 1.42}, "bader_charge_e": -0.97, "bader_charges_e": {"Al1": 0.67, "C2": 0.36, "N6": -1.35, "C7": 0.36, "C11": -0.2, "C13": -0.22, "C15": -0.21, "C17": -0.19, "C19": -0.2}, "work_function_eV": {"clean": 3.36, "with_it": 3.32}, "largest_move_of_a_slab_atom_Å": 0.28, "wavenumbers_cm-1": "50i 24 32 46 61 70 80 82 89 151 222 225 227 250 259 281 361 503 567 573 779 781 799 834 836 872 872 940 1000 1003 1036 1049 1052 1067 1104 1117 1155 1206 1244 1343 1344 1374 1389 1396 1401 1417 1420 1427 1443 2756 2765 2840 2843 2880 2884 3115 3129 3136 3142 3152", "structure_Å": "Al1 0.00 0.00 2.50; C2 -4.32 2.11 2.93; H3 -4.61 1.17 2.42; H4 -5.27 2.68 3.10; H5 -3.93 1.84 3.93; N6 -3.35 2.84 2.16; C7 -2.82 3.95 2.92; H8 -3.56 4.76 3.11; H9 -1.96 4.41 2.40; H10 -2.45 3.62 3.91; C11 0.31 -1.49 4.26; H12 1.19 -2.12 4.29; C13 -0.92 -1.80 3.62; H14 -1.15 -2.72 3.09; C15 -1.79 -0.69 3.78; H16 -2.80 -0.61 3.39; C17 -1.10 0.31 4.53; H18 -1.50 1.29 4.79; C19 0.19 -0.19 4.83; H20 0.97 0.35 5.36; Al(s) -0.87 1.20 0.08; Al(s) 1.55 -0.42 0.08; Al(s) -3.38 2.87 0.28"}}, "run_times": ["a search for a fragment's poses with the learned potential PET-MAD (104 atoms): 627 s on 16 vCPUs (AMD EPYC).", "a search for a step's saddles with the learned potential PET-MAD (104 atoms): 1,854 s on 16 vCPUs (Intel Xeon).", "rev-vdW-DF2 search for a saddle and its ends in our DFT code, with the learned potential PET-MAD choosing the steps, 2 runs (104 atoms): 210 to 1,080 s each on 16 vCPUs (AMD EPYC, Intel Xeon).", "rev-vdW-DF2 relaxation of a slab in our DFT code (84 atoms): 28 s on 16 vCPUs (AMD EPYC).", "rev-vdW-DF2 single point on a slab in our DFT code, with a search for lower electronic states, 3 runs (84 to 104 atoms): 16 to 225 s each on 16 vCPUs (AMD EPYC).", "r²SCAN+rVV10 single point on a slab in our DFT code, with a search for lower electronic states, 2 runs (84 to 104 atoms): 105 to 117 s each on 16 vCPUs (AMD EPYC).", "optB88-vdW single point on a slab in our DFT code, with a search for lower electronic states, 2 runs (84 to 104 atoms): 30 to 44 s each on 16 vCPUs (AMD EPYC).", "RPBE single point on a slab in our DFT code, with a search for lower electronic states, 2 runs (84 to 104 atoms): 25 to 31 s each on 16 vCPUs (AMD EPYC).", "searches for saddles and their ends with a learned potential, and not DFT (104 atoms): 27 s on one shared H100.", "rev-vdW-DF2 force constants of an adsorbate by finite differences in our DFT code, 4 runs (104 atoms): 366 to 501 s each on 16 vCPUs (AMD EPYC)."]}